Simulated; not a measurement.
{"formula": "PdSe2Br6", "space_group": "P-1", "property": "lattice thermal conductivity", "of": {"temperature_K": 300}, "method": {"name": "the phonons' Boltzmann equation with three-phonon, four-phonon and isotope scattering, and wave-like tunnelling between branches, on forces from r²SCAN+rVV10", "program": "The DFT code, phono3py 4.13 and FourPhonon 1.3, with our own scripts for the force constants", "known_error": "Our test against measurement left out runs that failed such a check."}, "notes": ["The crystal is taken as perfectly ordered, and any mixing of its elements on one kind of site, as in a solid solution, would usually lower the conductivity, and greatly if their masses differ widely.", "An element's sites are numbered in the order in which the structure lists them.", "Wavevectors q are in the reciprocal axes of the conventional cell."], "caution": "Some of these results are doubtful; see the notes after them.", "structure": {"cell": {"a": 4.415, "b": 7.297, "c": 8.862, "alpha": 105.31, "beta": 98.14, "gamma": 93.31}, "sites": [["Pd", "1a", 0, 0, 0], ["Se", "2i", 0.339, 0.2281, 0.2129], ["Br", "2i", 0.0838, 0.5031, 0.2107], ["Br", "2i", 0.249, 0.191, 0.4569], ["Br", "2i", 0.3176, 0.146, 0.8478]], "relaxed_in": "r²SCAN+rVV10", "starting_structure": "a calculated one from the Materials Project"}, "values": {"conductivity_W_per_m_K": null}, "ground_state": {"method": "r²SCAN+rVV10", "program": "dft", "energy_above_hull_meV_per_atom": 4, "magnetic_order": "none"}, "notes_on_the_results": {"notes": ["The conductivity isn't settled, since much of the heat would pass by tunnelling between modes, which this method overestimates in a crystal of weakly bound layers, chains or molecules.", "The solution itself came to 0.35 W/(m K), as a mean over directions. That and the figures below may be far off, and count as no values. The force constants were fitted to the forces in 158 randomly displaced supercells, with Born charges found by perturbation theory with r²SCAN.", "By direction, the solution came to 0.27 W/(m K) along a, 0.43 along b and 0.36 along c, and its principal values are 0.24, 0.36 and 0.45. The lowest lies 16° from the normal to b and c. The lowest isn't settled, since much of it is tunnelling between modes, which this method overestimates across weakly bound layers or chains. The middle principal value, 0.36, may be too high, since 36% of it is tunnelling between modes, which this method overestimates across weakly bound chains or molecules.", "The heat capacity is 1.32 MJ/(m³ K). In displacements as large as classical thermal motion's, the cubic forces are 21% of the harmonic ones. The strongest bonds set that figure, which says little of a loosely held atom. Over all the modes, most of which carry little heat, the phonons' widths are on average 7.6% of their frequencies. Four-phonon collisions make 17% of the scattering of those that carry the heat.", "Half of the heat is carried by phonons below 20 cm⁻¹, and nine tenths below 73, in a spectrum that reaches 280 and whose widest gap runs from 205 to 243. Half is carried by free paths of over 3.6 nm, in modes that hold 1.4% of the heat capacity. Half is carried by phonons that are faster than 1.3 km/s, and half by those that live longer than 2.4 ps. These medians follow whichever modes still carry the heat, so more scattering can raise them.", "By frequency, in steps of 10 cm⁻¹ from zero, the shares of the heat are 19, 30, 18, 10, 6, 3, 3, 3, 2 and 2%, with 4% above 100. By branch, counted from the lowest at each wavevector, the first 6 carry 29, 25, 19, 5, 3 and 2%, and the other 21 together 16%.", "These are the 8 modes with the largest shares of the heat on this mesh of 945 wavevectors, each with its number of equivalent wavevectors, its frequency, speed and lifetime, and their joint share: branch 2 at q = (1/15, 0, 0), ×2, 8 cm⁻¹, 2.6 km/s, 24 ps, 3.8%; branch 3 at q = (0, 1/9, 0), ×2, 12 cm⁻¹, 2.8 km/s, 11 ps, 2.0%; branch 1 at q = (0, 1/9, 0), ×2, 8 cm⁻¹, 2.0 km/s, 19 ps, 1.9%; branch 3 at q = (1/15, 0, 0), ×2, 10 cm⁻¹, 2.3 km/s, 14 ps, 1.8%; branch 1 at q = (1/15, 0, 0), ×2, 6 cm⁻¹, 1.2 km/s, 34 ps, 1.2%; branch 2 at q = (0, 0, 1/7), ×2, 8 cm⁻¹, 1.7 km/s, 16 ps, 1.2%; branch 1 at q = (1/15, 1/9, 0), ×2, 5 cm⁻¹, 2.1 km/s, 12 ps, 1.1%; branch 2 at q = (0, 1/9, 0), ×2, 9 cm⁻¹, 1.6 km/s, 16 ps, 1.1%. The modes nearest Γ also stand for the longer waves that the mesh misses, so their shares, and those of the lowest frequencies, depend on the mesh. The four-phonon rates are sampled at random, so the lifetime and share of a mode that is scattered mostly that way can be far off.", "It would be 17% higher without four-phonon scattering, the same with one isotope of each element, and 2% lower by relaxation times, which treat every collision as resisting the flow. Tunnelling between modes gives 31% of it, or 0.11 W/(m K), which is left out of the shares of the heat above. Our own correction for the longest sound waves, which phono3py's mesh samples poorly, gives 8% of the conductivity. In grains of 100 nm, whose walls scatter every phonon, it is 0.33 W/(m K), or 94% as much. That includes 0.11 W/(m K) of tunnelling, which was calculated again with the walls' scattering added to the modes' widths. Of the heat in those grains, tunnelling aside, half is carried below 22 cm⁻¹ and nine tenths below 76, and the lowest three branches carry 71%. Tunnelling isn't calculated again for the mean values without four-phonon scattering and with one isotope of each element, but is held at 0.11 W/(m K).", "By the fitted force constants, the lowest optical mode at Γ is 38 cm⁻¹, with 85% of its kinetic energy on Br (49% on Br2 and 23% on Br3) and 15% on Se; and the lowest mode of the waves that double the cell, at q = (0, 1/2, 1/2), is 10 cm⁻¹, with 90% of its kinetic energy on Br (48% on Br2 and 35% on Br1) and 10% on Se. Under 40 cm⁻¹ the fit can be off by tens of cm⁻¹, and can hide a weak instability. A mode can be low because its atoms are heavy, so these shares needn't show which atom is held most loosely.", "At 300 K its phonons are strongly damped. Heat then also shifts their frequencies, which is left out, and can change the value by a third or more.", "In its harmonic spectrum, by frozen waves, a mode at Γ or on the zone's boundary is too soft, beside the calculation's noise, to be sure of its frequency or that it's real.", "The remaining notes are on the crystal's structure and ground state.", "In our tests on crystals of molecules, so narrow a gap in r²SCAN+rVV10 was typically 25 to 40% narrower than HSE06's."]}, "run_times": {"this_property": ["Drawing of randomly displaced supercells: 1 s on 4 vCPUs (AMD EPYC).", "r²SCAN+rVV10 single point, 124 runs: from 7 s (27 atoms, 12 k-points) to 37 s (45 atoms, 8 k-points) on 16 vCPUs, summing to 30 min.", "r²SCAN+rVV10 single point, 38 runs: from 18 s (27 atoms, 2×2×2 k-mesh) to 25 s (27 atoms, 8 k-points) on 4 vCPUs (Intel Xeon), summing to 14 min.", "r²SCAN DFPT permittivity and Born charges with their ground state (9 atoms, 96 k-points, 300-point k-mesh for the density and further k-points of its own for the field's response): 3.3 min on 16 vCPUs (Intel Xeon).", "phono3py and FourPhonon, phonon Boltzmann transport with three-phonon scattering and randomly sampled four-phonon processes, after a fit of force constants to given forces (9 atoms, 945 three-phonon q-points): 6.2 min on 16 vCPUs (AMD EPYC).", "Together these used 12 vCPU-hours."]}}